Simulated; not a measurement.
{"film": "amorphous In–Ga–Zn oxide (In:Ga:Zn = 2:1:1)", "defect": "an oxygen vacancy", "series": "Oxygen vacancies in amorphous In–Ga–Zn oxide (In:Ga:Zn = 2:1:1), from site to site", "method": "Plane-wave PAW DFT in our DFT code, at the one k-point (¼, ¼, ¼) and at the film's own fixed lattice. r²SCAN found the structures, with the middle of a smooth cutoff at 330 eV in the searches and then at 540 eV. HSE06, DD-PBE0 and HISS are single points at those structures, at 510 eV. DD-PBE0 has 1/ε∞ = 0.267 of exact exchange, by the film's calculated ε∞, and HISS is a double range-separated hybrid. An even number of electrons was relaxed without spin, and then tested for a lower magnetic state in r²SCAN, but in the hybrids only at saddles with a narrow gap. \"HSE06, relaxed\" is no single point, but has each structure converged again in HSE06. At each charge DFT relaxed starting structures about the site, and for a full shell that stayed there a learned potential proposed more. The lowest form at the site was taken, which needn't be the lowest in the cell. Where hops were searched, it then settled, step by step, into any lower minimum that it reaches with its electrons kept, either over less than 0.2 eV or, if that minimum is no hop away, by a way no higher than its lowest hop. Values are for the settled form unless they say otherwise. A vacancy lies at that O site of the perfect film which is left over when all O are matched to those by the least movement, so it can move while trapped electrons stay on some of the same metals. An ionised one often settles at another site, and its main level then includes that move. Annealing, which wasn't done, would let an ionised one find lower sites and the glass close up further about it, and so raise its levels. A formation energy has the Fermi level at the conduction edge, counts O from ½O₂ and H from ½H₂ at rest, and has Kumagai and Oba's correction for a charge's images. A level (q/q′) is the Fermi level at which those charges tie. Levels are counted from the same method's conduction edge in the perfect cell, with its atoms at rest, so a negative one is in the gap and a positive one in the band. That edge is at Γ, from a 2×2×2 mesh. Electrons that spread over more than a quarter of the atoms are the band's, and give no value. Atoms' shares and charges, lengths and harmonic wavenumbers are r²SCAN's. A free energy adds the ideal gas and three modes for each atom that comes or goes, and no other change in the film's vibrations or edges. To see whether the glass itself had relaxed, each full shell's form was undone, with any missing O put back in the best of up to 25 holes. A form one hop away wasn't, and may include such a gain. It's the end of one of the lowest few hops, and others may end lower. In, Ga and Zn count as bonded to O within 2.65, 2.35 and 2.5 Å, and to H within 2.45, 2.2 and 2.25. A bond to O is broken or made if it passes that by 0.15 Å on both sides. Coordinates are in Å from the O, the vacant site, the H or the middle of two H.", "film's_making": "The film is modelled by 8 cubic, periodic and stoichiometric cells of 171 atoms, with no surface and no hydrogen of their own. A learned potential cooled each from a melt, at 10 K/ps from 1,900 to 700 K, at no pressure. r²SCAN relaxed the cells to zero pressure, though a cube keeps a shear stress of about 1 GPa, and aged them: it put a vacancy (neutral, and +2) or a proton at each O, or a hydride beside each metal atom, relaxed, undid that and relaxed again, and kept any form that was over 0.04 eV lower with no O–O or metal–metal bond. A wider search can still find lower ones. A sputtered or ALD film isn't made so, and its structure may differ.", "known_errors": "At 34 sites r²SCAN's search was repeated with twice the effort and another seed. Of their 60 forms, 49 kept their energy within 0.05 eV. Seven came out lower, by up to 0.4 eV (about 30% of r²SCAN's gap), and four higher, by up to 0.75. Forms in five compositions were relaxed again in cells eight times as large, in r²SCAN at the lower cutoff and with no new search. Some bare vacancies then gave their electrons to the band, and fell by 0.4 to 1.5 eV (30% of r²SCAN's gap or more), so the small cell can hold forms that a film wouldn't. They were all three neutral ones whose filled level lay within 0.3 eV of the conduction edge, three of 13 from there to 0.7, and seven of nine at +1 within 0.6, but none of 13 deeper forms. With electrons kept at the defect, 39 levels moved by 0.05 eV (root mean square; 4% of that gap), and 81 formation energies by 0.06, but 20 others, in which more than five atoms move over 0.5 Å, by 0.18 (15%). At the same structures, 16 r²SCAN levels differed in VASP by 0.04 eV, and 40 formation energies by 0.07 (root mean squares; 3 and 5% of the gap). From each method's conduction edge, 29 levels lay on average 0.57 eV higher in r²SCAN than in the RPA with G₀W₀'s edge, and 0.40 higher in HSE06 (19 and 14% of G₀W₀'s gap). DD-PBE0's and HISS's differed from the RPA's by 2 and 5% of it (root mean squares), though their gaps are 17% wider. Where the ionised vacancy barely stays at its site, how far it settles depends on the search. ", "lab_check": "We found no measured thermodynamic level or formation energy of this defect in an amorphous film, so those and their trends with composition are unchecked. In crystalline ZnO, each method makes the vacancy deep, with no stable +1 charge, as is observed. Its filled level's depth there was 32% (1.0 eV) less than its absorption peak's energy in HSE06, which misses our bar of 0.8 eV, and 9 to 11% less in DD-PBE0 and HISS. With no bar set, 53 neutral vacancies' filled levels in amorphous InGaZnO₄ were compared with the mean optical depths of states in two sorts of transistor, which were put down to vacancies only by comparison with DFT. On average HSE06's were 17 and 31% too shallow, DD-PBE0's 36 and 13% too deep, and HISS's within 15%. HSE06's gap of amorphous InGaZnO₄ is 21% under measured ones, and DD-PBE0's and HISS's are 8 to 9% over.", "cell": {"atoms": "In36 Ga18 Zn18 O99", "side_Å": 13.07, "film's_density_g/cm³": 6.1}, "site": "cell 1, site 74 (In2Zn2), an O that was chosen at random, apart from its cell's others", "that_O_in_the_perfect_film": {"its_metals_(and_how_many_O_each_has)": "Zn at 1.91 Å (4 O), Zn at 1.95 Å (4 O), In at 2.18 Å (6 O), In at 2.28 Å (5 O)", "Bader_charge_e": -1.27, "electron's_potential_energy_over_the_mean_at_O_eV": -0.07, "atoms_within_3.5_Å_xyz": "O 0.00 0.00 0.00; Zn -0.79 -1.69 0.39; Zn 0.05 0.83 1.77; In 1.31 0.04 -1.75; In -1.78 0.74 -1.21; O -1.78 -1.43 -1.43; O -0.17 1.57 -2.26; O -2.63 1.35 0.59; O 1.96 1.31 1.94; O 2.51 1.59 -0.86; O -0.10 -0.66 3.13; O -2.38 -1.59 1.53; O 2.14 -1.98 -1.52; Ga 2.20 2.61 0.64"}, "cell's_gap_eV": {"r²SCAN": 1.39, "HSE06": 2.46, "DD-PBE0": 3.31, "HISS": 3.38, "HSE06, relaxed": 2.52}, "calculated_static_permittivity_in_the_correction": 13.8, "charges": [{"charge": "+2", "starting_structures": "26", "film's_change": {"furthest_move": "O by 1.27 Å", "move_over_0.5_Å": "12 O, 1 Ga and 1 In", "bonds_broken": "4 In–O, 2 Ga–O and 2 Zn–O", "bonds_made": "4 In–O, 1 Ga–O and 4 Zn–O"}, "atoms_within_3.5_Å_xyz": "Zn -0.50 -1.72 0.20; Zn -0.34 0.67 1.98; O 1.14 -1.63 -0.80; In 1.22 0.13 -1.93; O 1.52 1.05 1.43; O -1.57 -0.90 1.55; O -1.70 -1.23 -1.42; O -0.26 1.64 -2.01; In -2.14 0.87 -1.40; O -2.51 1.49 0.54; O 2.40 1.73 -1.14; Ga 1.99 2.57 0.48", "formation_energy_eV": {"r²SCAN": 3.51, "HSE06": 3.62, "DD-PBE0": 4.38, "HISS": 4.57, "HSE06, relaxed": 3.68}, "of_which_the_images'_correction_in_r²SCAN_eV": 0.28, "a_lower_form_one_hop_away": {"hop": "the vacancy moves", "barrier_in_r²SCAN_eV": 0.61, "formation_energy_eV": {"r²SCAN": 2.57, "HSE06": 2.73, "DD-PBE0": 3.49, "HISS": 3.7, "HSE06, relaxed": 2.8}}}, {"charge": "+1", "starting_structures": "4, of which 3 gave electrons to the conduction band", "trapped_electrons": {"of_the_highest_filled_level": "Zn with 3 O has 22% (and gains 0.30 e), Zn with 4 O has 8% (and gains 0.10 e), In with 5 O has 6% (and gains 0.13 e)", "closest_of_those_metals": "Zn–Zn at 2.88 Å, against 2.99 in the perfect film"}, "film's_change": {"furthest_move": "O by 0.50 Å", "bonds_made": "1 In–O and 1 Zn–O"}, "trapped_electrons'_Kohn–Sham_level_eV": {"r²SCAN": -0.27, "HSE06": -0.64, "DD-PBE0": -1.37, "HISS": -1.01, "HSE06, relaxed": -0.68}, "formation_energy_eV": {"r²SCAN": 3.98, "HSE06": 4.04, "DD-PBE0": 4.48, "HISS": 4.92, "HSE06, relaxed": 4.08}, "of_which_the_images'_correction_in_r²SCAN_eV": 0.11}, {"charge": "0", "starting_structures": "33, of which 9 gave electrons to the conduction band", "trapped_electrons": {"of_the_highest_filled_level": "Zn with 3 O has 22% (and gains 0.62 e), Zn with 3 O has 12% (and gains 0.26 e), In with 5 O has 9% (and gains 0.25 e)", "closest_of_those_metals": "Zn–Zn at 2.57 Å, against 2.99 in the perfect film"}, "film's_change": {"furthest_move": "Zn by 0.33 Å", "bonds_made": "1 In–O"}, "atoms_within_3.5_Å_xyz": "Zn -0.63 -1.40 0.35; Zn -0.07 0.71 1.71; In 1.25 -0.04 -1.70; In -1.99 0.78 -1.33; O -1.73 -1.36 -1.44; O -0.23 1.55 -2.15; O -2.48 1.28 0.63; O 1.84 1.22 1.87; O 2.45 1.52 -0.85; O -2.29 -1.63 1.48; O -0.12 -0.69 3.18; O 2.17 -2.00 -1.52; Ga 2.14 2.58 0.64", "trapped_electrons'_Kohn–Sham_level_eV": {"r²SCAN": -0.47, "HSE06": -0.96, "DD-PBE0": -1.72, "HISS": -1.38, "HSE06, relaxed": -1.0}, "formation_energy_eV": {"r²SCAN": 3.97, "HSE06": 3.84, "DD-PBE0": 3.91, "HISS": 4.46, "HSE06, relaxed": 3.83}, "a_lower_form_one_hop_away": {"hop": "the vacancy moves", "barrier_in_r²SCAN_eV": 1.49, "formation_energy_eV": {"r²SCAN": 3.76, "HSE06": 3.62, "DD-PBE0": 3.66, "HISS": 4.0, "HSE06, relaxed": 3.62}}}], "level_(+2/0)_from_the_conduction_edge_eV": {"r²SCAN": 0.23, "HSE06": 0.11, "DD-PBE0": -0.24, "HISS": -0.06, "HSE06, relaxed": 0.08}, "that_level_with_the_lower_forms_one_hop_away_eV": {"r²SCAN": 0.6, "HSE06": 0.45, "DD-PBE0": 0.08, "HISS": 0.15, "HSE06, relaxed": 0.41}, "stable_charge_at_the_conduction_edge,_before_any_hop": {"r²SCAN": "+2", "HSE06": "+2", "DD-PBE0": "0", "HISS": "0", "HSE06, relaxed": "+2"}, "those_methods_agree_on_it": false, "levels_with_every_charge_at_the_chosen_site_eV": {"(+2/+1)": {"r²SCAN": 0.47, "HSE06": 0.42, "DD-PBE0": 0.09, "HISS": 0.35, "HSE06, relaxed": 0.4}, "(+1/0)": {"r²SCAN": -0.01, "HSE06": -0.2, "DD-PBE0": -0.56, "HISS": -0.47, "HSE06, relaxed": -0.25}}, "correlation_energy_U_there,_the_second_electron's_level_less_the_first's_eV": {"r²SCAN": -0.49, "HSE06": -0.62, "DD-PBE0": -0.66, "HISS": -0.81, "HSE06, relaxed": -0.65}, "notes": ["At charge +2, the film doesn't go back once the defect is undone, but in r²SCAN stays 0.09 eV over where it began.", "At charge +1, in r²SCAN, the highest filled level lies over the conduction edge or within 0.6 eV of it, so in a larger cell the band may take its electrons.", "In DD-PBE0 and HISS, the other charge is the stable one after that hop."], "note_on_the_runs": "A run of rough relaxations has up to four, with the time of all and the steps of the longest.", "run_times": ["rough r²SCAN relaxations of a search, in our DFT code, 29 runs (170 to 171 atoms): 55 to 638 s each on 8 vCPUs (AMD EPYC, Intel Xeon).", "relaxations with a learned potential, and not DFT, 2 runs (170 atoms): 6 to 7 s each on one shared H100.", "r²SCAN relaxation and single point, in our DFT code, 4 runs (170 to 171 atoms): 188 to 286 s each on 8 vCPUs (AMD EPYC).", "single points in HSE06, DD-PBE0, HISS, with the search for lower states, in our DFT code, 4 runs (170 to 171 atoms): 39 to 76 s each on one H200.", "HSE06 relaxation and single point, in our DFT code, 4 runs (170 to 171 atoms): 22 to 43 s each on one H200.", "rough r²SCAN relaxations of a search, in our DFT code (170 atoms): 351 s on 4 vCPUs (AMD EPYC).", "the molecule O₂ in each method, in our DFT code (2 atoms): 291 s on 8 vCPUs (AMD EPYC).", "r²SCAN force constants by finite differences, in our DFT code (171 atoms): 226 s on 8 vCPUs (AMD EPYC).", "r²SCAN relaxation and single point, in our DFT code (171 atoms): 13 s on one H200.", "single points in r²SCAN, HSE06, DD-PBE0, HISS, with the search for lower states, in our DFT code (171 atoms): 138 s on one H200.", "single points in HSE06, with the search for lower states, in our DFT code (171 atoms): 36 s on one H200."]}